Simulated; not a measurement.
{"fragment": "Al", "formula": "Al", "covered_by": "dmap*, 5 in the cell, or 2.7 a nm²", "abbreviations": {"dmap": "1-dimethylamino-2-propoxide, C5H12NO"}, "face": "θ-CuAl₂(001)", "about": "Part of a network of reactions for the thermal atomic layer deposition of CuAl2 on itself. The slab was cut from the crystal at rev-vdW-DF2's lattice (a = 6.044, c = 4.870 Å), and is 7.1 Å thick, with its lowest 55% of atoms held and Al outermost. In rev-vdW-DF2 it had the lowest surface energy of 29 endings of 9 low-index faces that aren't polar, each in its smallest cell, at chemical potentials midway between those of the film's equilibria with its two neighbouring solids. In rev-vdW-DF2's tests of this slab with Cl, CO and an adatom, a finer k-mesh than the energies' moved an energy of adsorption by up to 0.07 eV (5.8%), a wider cell (where the site was the same) by 0.02 eV (1.8%), and more held layers by 0.10 eV (8.0%), where the percentages are of those energies' mean size. The film is taken to be this form of the crystal, though it may grow in another, or be amorphous.", "method": "Plane-wave PAW DFT in our DFT code. rev-vdW-DF2 made the structures and vibrations, from starts that learned potentials proposed, and r²SCAN+rVV10, optB88-vdW and RPBE are single points on those structures. optB88-vdW is close kin to rev-vdW-DF2, so their agreement shows little. RPBE has no dispersion, so it binds large fragments too weakly, to the slab and to each other. A star marks what is adsorbed. Energies are electronic, with no zero-point energy unless they say so. PET-MAD ran with D3 dispersion. The slab is Al80Cu30, with its lowest 60 atoms held, in a cell of 1.83 nm² by 27.5 Å, with a dipole correction. Its k-mesh is 2×2 shifted for structures and 3×3 for energies, which are extrapolated from a Gaussian smearing of 0.2 eV. Each energy had a search for lower electronic states. rev-vdW-DF2's also tested for a magnet, and the other methods have spin only where it found one. In a bond or a structure the slab's atoms are marked (s) and the layer's (l), and z is from the slab's highest atom under the layer alone. Atoms count as bonded within 1.22 times the sum of their covalent radii plus 0.1 Å, and hollows of different stacking aren't told apart. Wavenumbers are with the slab held still, so by the reduced mass the stretch of a bond to one of its atoms is too low, by up to about half where that atom is much the lighter. The layer is held still too, so the stretch of a heavy atom's bond to one of its light atoms can be several times too low. The layer's copies are spectators, and whatever the equation names is added to them. Every structure has that same count, which stay whole on the slab but are arranged anew, and its energy is taken against the layer alone, as its own search arranged it, which needn't be the lowest way. What is added can squeeze the spectators into the rest of a small cell, which can cost more than on a wide face at this coverage. Only a metal atom that is added, bare or in a complex, may bond to spectators, and not if one of its ligands is their like. Any other bond to one counts as another species, and so as another step. Whether such a layer would form, or last at a process's temperature, isn't tested here.", "the_layer_alone_in_rev-vdW-DF2": {"copies_by_their_bonds": {"N to 1 Al; O to 2 Al": 2, "N to 1 Al; O to 1 Al": 1, "O to 2 Al": 1, "O to 1 Al": 1}, "it_rebuilds_the_face": "It moves atoms of the slab by up to about 0.8 Å."}, "known_errors": ["Against 9 binding energies of H, O and small molecules on Ru, Rh and Ir, derived from measurements, the mean absolute error was 0.33 eV (29% of the mean size) in rev-vdW-DF2, 0.49 (43%) in r²SCAN+rVV10, 0.33 (29%) in optB88-vdW and 0.29 (25%) in RPBE. In rev-vdW-DF2, all of them were too strong. RPBE's error is mostly that of NH₃ and two alkanes, which it binds too weakly or not at all. In rev-vdW-DF2, 7 differences between them of over 0.2 eV (0.61 on average) were 25% off, and 100% had the right sign. So rev-vdW-DF2 missed our pass mark (0.2 eV and 25%, with differences under 50% off and 85% right in sign). Trends between faces are barely tested. No measured case had a halogen, a precursor or a large ligand, or was on Mo or a compound.", "That check is of clean faces. Among spectators only two values were checked, water's binding among O on Ru and CO's barrier to burning among O on Rh (with 0.44 of a layer, against the measured 0.5), and the mean absolute error was 0.18 eV (20% of the mean size) in rev-vdW-DF2, 0.33 (37%) in r²SCAN+rVV10, 0.18 (21%) in optB88-vdW and 0.27 (30%) in RPBE. These are too few for a pass.", "A lower arrangement may exist. A fragment that is no step's reactant has seldom had such a start.", "Of 161 random states and tops on covered faces, a search twice as long from another seed found one lower by over 0.1 eV for 29 (18%), by 1.12 eV at most, and only a higher one for 25. It found one for 1 of the 2 that had none.", "In 14 random cases with no spin in the narrower cells, VASP's r²SCAN+rVV10 gave the saddles' heights over their two ends within 0.008 eV of this program's on average (1.0% of their mean size), and 0.04 eV at worst."], "search": "The learned potential PET-MAD relaxed 66 starts, and then 48 changes to the lowest. Some were set aside, as one of the slab's atoms left its site (3 starts). Another learned potential relaxed the lowest again. DFT relaxed 4 of the proposed structures.", "reaction": "Al(solid) → Al*", "its_energy_eV": {"covered": {"rev-vdW-DF2": 0.3, "r²SCAN+rVV10": 0.37, "optB88-vdW": 0.27, "RPBE": 0.3, "range": "0.10 eV, 32% of their mean size (0.10 eV without RPBE)", "signs": "agree"}, "clean": {"rev-vdW-DF2": 0.06, "r²SCAN+rVV10": 0.16, "optB88-vdW": 0.0, "RPBE": 0.04}}, "rise_from_the_clean_face_eV": {"rev-vdW-DF2": 0.24, "r²SCAN+rVV10": 0.2, "optB88-vdW": 0.27, "RPBE": 0.25, "range": "0.07 eV, 29% of their mean size (0.07 eV without RPBE)", "signs": "agree"}, "in_rev-vdW-DF2": {"bonded": "Al to 3 Al and 1 Cu; Al to a spectator's O; Al to a spectator's N", "bonded_on_the_clean_face": "Al to 4 Al and 1 Cu", "bonds_to_the_slab_Å": {"Al1–Al(s)": [2.51, 2.56, 3.05], "Al1–Cu(s)": [2.81]}, "bader_charge_e": "not given, as its basins were doubtful", "work_function_eV": {"the_layer_alone": 2.32, "with_it": 2.03}, "wavenumbers_cm-1": "208 263 375", "to_the_nearest_spectators_Å": ["Al1–O(l) 1.88", "Al1–N(l) 2.20", "Al1–H(l) 3.67", "Al1–H(l) 4.46"], "structure_Å": "Al1 0.00 0.00 1.29; Cu(s) -0.68 0.10 -1.44; Al(s) 0.50 2.07 -0.13; Al(s) -2.07 -1.64 -0.23; Al(s) 1.33 -1.31 -0.40; O(l) -1.55 -1.04 1.55; N(l) 0.35 -0.77 3.31; H(l) -0.71 2.59 3.79; H(l) 4.40 0.45 1.84"}, "notes": ["Some of the clean face's values are from a cell of another width."], "notes_on_the_results": {"doubts": ["Al*, with the layer, moves an atom of the slab by about 0.8 Å, so it doesn't simply lie on the face as that was cut."]}, "run_times": ["a search for a fragment's layers with the learned potential PET-MAD (300 atoms): 11,188 s on 16 vCPUs (AMD EPYC).", "anneals by molecular dynamics, and relaxations with a learned potential, and not DFT (205 atoms): 135 s on one shared H100.", "relaxations with a learned potential, and not DFT, 2 runs (205 to 206 atoms): 3 to 4 s each on one shared H100.", "rev-vdW-DF2 relaxation of a slab in our DFT code, 9 runs (205 to 206 atoms): 210 to 1,625 s each on 16 vCPUs (AMD EPYC, Intel Xeon).", "rev-vdW-DF2 single point on a slab in our DFT code, with a search for lower electronic states, 2 runs (205 to 206 atoms): 170 to 200 s each on 32 vCPUs (AMD EPYC).", "a search for a fragment's poses with the learned potential PET-MAD (111 atoms): 121 s on 16 vCPUs (AMD EPYC).", "a search for a fragment's poses among spectators with the learned potential PET-MAD (206 atoms): 1,744 s on 16 vCPUs (Intel Xeon).", "r²SCAN+rVV10 single point on a slab in our DFT code, with a search for lower electronic states, 2 runs (205 to 206 atoms): 151 to 155 s each on 32 vCPUs (AMD EPYC).", "optB88-vdW single point on a slab in our DFT code, with a search for lower electronic states, 2 runs (205 to 206 atoms): 68 to 80 s each on 32 vCPUs (AMD EPYC).", "RPBE single point on a slab in our DFT code, with a search for lower electronic states, 2 runs (205 to 206 atoms): 48 to 53 s each on 32 vCPUs (AMD EPYC).", "rev-vdW-DF2 single point on a slab in our DFT code, with a search for lower electronic states (205 atoms): 45 s on 16 vCPUs (AMD EPYC).", "rev-vdW-DF2 force constants of an adsorbate by finite differences in our DFT code (206 atoms): 238 s on 16 vCPUs (AMD EPYC)."]}